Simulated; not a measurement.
{"formula": "RaCo2F6", "space_group": "P-31m", "property": "magnetic ground state among collinear orders", "method": {"name": "r²SCAN+U (U = 2.3 eV on Co)", "program": "dft", "known_error": "On oxides and halides with a U in our tests, it told rightly whether a magnet has a net moment or is an antiferromagnet in 158 of 184, missed measured ordered moments by 0.3 μB on average, and gave an order to 10 of 11 that really have none."}, "notes": ["The moments are spins alone, and a site's is that within a sphere whose radius is about 0.4 of its atom's shortest bond.", "The values with spin–orbit coupling rest on a further run, with no atom moved and the spins started along c. All the others leave it out.", "Nearly all the compounds of Ra from which the hull is built are copies of like elements' compounds, so a missing competing phase is likelier than usual.", "In our tests on five chlorides and bromides, the gap in r²SCAN with a U was up to 1.5 eV too narrow. We have tested no fluoride, whose gap may be several eV too narrow."], "caution": "Some of these results are doubtful; see the notes after them.", "values": {"magnetic_order": "ferromagnetic", "kind_of_order_is_decided_in_this_method": false, "net_moment_μB_per_formula_unit": 6.0, "magnetisation_T": 0.47, "site_moments_μB": {"Co": 2.65, "F": 0.05}, "with_spin_orbit": {"sizes_of_spin_moments_μB": {"Co": 2.65}, "net_spin_moment_μB_per_formula_unit": 5.99}, "without_it_on_the_same_k_points": {"sizes_of_spin_moments_μB": {"Co": 2.65}, "net_spin_moment_μB_per_formula_unit": 6.0}, "list_of_orders": [{"order": "spins opposed in none of the Co–Co pairs at 3.15 Å and all at 5.73 Å", "energy_meV_per_magnetic_atom": 0.0}, {"order": "parallel spins", "energy_meV_per_magnetic_atom": 0}, {"order": "spins opposed in 1/3 of the Co–Co pairs at 3.15 Å and none at 5.73 Å", "energy_meV_per_magnetic_atom": 0.6}, {"order": "spins opposed in 1/3 of the Co–Co pairs at 3.15 Å and all at 5.73 Å", "energy_meV_per_magnetic_atom": 0.7}, {"order": "spins opposed in all of the Co–Co pairs at 3.15 Å and none at 5.73 Å", "energy_meV_per_magnetic_atom": 2.0}]}, "structure": {"cell": {"a": 5.453, "c": 5.727}, "sites": [["Ra", "1a", 0, 0, 0], ["Co", "2d", "1/3", "2/3", 0.5], ["F", "6k", 0.3725, 0, 0.3053]], "relaxed_in": "r²SCAN+U (U = 2.3 eV on Co)", "starting_structure": "a guess, made by putting other elements into another crystal's structure, with its cell estimated from like compounds, by learned potentials and a fit to DFT's volumes"}, "ground_state": {"method": "r²SCAN+U", "program": "dft", "energy_above_hull_meV_per_atom": 37}, "notes_on_the_results": {"notes": ["By their coarse meshes of k-points, the list's energies can be several meV off.", "The magnetic order is undecided, since the lowest states are too close to rank with confidence. One of them has opposed spins and no net moment, and the values are for another.", "This is the lowest state found from ten collinear starts. The list's distances and energies, per Co, are from rougher runs with fewer k-points, on the structure relaxed from parallel spins. With the full k-points, and relaxed only where that promised a gain, the best other state lies within 0.1 meV per Co of it. The gap depends on the order: in r²SCAN+U and on the same k-points, another state, with opposed spins and no net moment, has a gap that is 0.06 eV wider. The list leaves out further states, from +1.3 up.", "The electrons with a U may settle in several states, and this is the lowest that a search found in this cell."]}}